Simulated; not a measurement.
{"formula": "C12H14N4O3", "space_group": "P-1", "property": "orbital make-up of the electronic states", "method": {"name": "r²SCAN+rVV10, with Löwdin's projections of the states", "program": "our DFT code", "known_error": "In our tests on 61 crystals, our DFT code and VASP agreed within 0.05 eV on a centre and 1 point on a share nine times in ten, but another choice of orbitals often changes a share by 10 to 60% of itself, and typically moves a centre by 0.1 eV, or by 0.3 for an early metal's d and 0.7 for a metal's p."}, "notes": ["Our DFT code projects the states on free atoms' orbitals, made orthogonal by Löwdin's method, and our own script averages over energy, so counts and shares are approximate.", "A shell's centre is the mean energy of the middle 80% of its filled states, over all its element's atoms, and its marks are the means around their 10% and 90% points. Its count includes its share of the bonds, so a formally empty shell has one too.", "Energies are from the valence-band top, and states are counted down to −12 eV. A shell may have gaps between its marks, so its centre is a mean and needn't be a level. Weight in a distant band can pull a mark far out, and the centre too.", "The shares of the highest filled and the lowest empty state are means over any states that are degenerate with them. Those within 0.3 eV can differ, since a flatter band nearby can outweigh that state.", "The rest of the states lies in shells that aren't named, such as most elements' outer s, or in no orbital, as between the atoms.", "The remaining notes are on the crystal's structure and ground state.", "In a crystal of molecules, the gap in r²SCAN+rVV10 was typically 35 to 45% narrower than by G₀W₀ in our tests."], "caution": "Some of these results are doubtful; see the notes after them.", "values": {"filled_shells": {"C 2p": {"electrons_per_atom": 2.8, "centre_eV": -4.43, "lower_mark_eV": -9.1, "upper_mark_eV": -0.9}, "H 1s": {"electrons_per_atom": 0.7, "centre_eV": -4.81, "lower_mark_eV": -9.8, "upper_mark_eV": -2.2}, "O 2p": {"electrons_per_atom": 4.4, "centre_eV": -3.93, "lower_mark_eV": -8.5, "upper_mark_eV": -1.1}, "N 2p": {"electrons_per_atom": 3.2, "centre_eV": -4.21, "lower_mark_eV": -10.6, "upper_mark_eV": -0.9}}, "shares_within_0.3_eV_of_the_valence_band_top_percent": {"C 2p": 82, "N 2p": 15, "O 2p": 2, "the rest": 1}, "shares_within_0.3_eV_of_the_conduction_band_bottom_percent": {"C 2p": 61, "N 2p": 33, "H 1s": 1, "O 2p": 1, "the rest": 4}, "shares_of_the_highest_filled_state_percent": {"C 2p": 73, "N 2p": 23, "O 2p": 2, "H 1s": 1, "the rest": 1}, "shares_of_the_lowest_empty_state_percent": {"C 2p": 62, "N 2p": 33, "H 1s": 1, "O 2p": 1, "the rest": 4}}, "structure": {"cell": {"a": 7.721, "b": 8.755, "c": 9.304, "alpha": 86.98, "beta": 82.09, "gamma": 73.75}, "sites": [["C", "2i", 0.068, 0.1441, 0.147], ["C", "2i", 0.0875, 0.7079, 0.8605], ["C", "2i", 0.1343, 0.4503, 0.7715], ["C", "2i", 0.1431, 0.1486, 0.5208], ["C", "2i", 0.1472, 0.2092, 0.6679], ["C", "2i", 0.2987, 0.5268, 0.2909], ["C", "2i", 0.3072, 0.5689, 0.1445], ["C", "2i", 0.3393, 0.621, 0.3901], ["C", "2i", 0.3565, 0.7073, 0.0972], ["C", "2i", 0.3697, 0.7576, 0.9452], ["C", "2i", 0.3917, 0.7569, 0.3427], ["C", "2i", 0.4009, 0.8002, 0.1969], ["H", "2i", 0.0512, 0.0797, 0.2491], ["H", "2i", 0.0197, 0.2153, 0.4766], ["H", "2i", 0.0311, 0.1977, 0.7453], ["H", "2i", 0.0732, 0.0672, 0.0569], ["H", "2i", 0.0738, 0.6443, 0.9628], ["H", "2i", 0.1454, 0.0234, 0.5311], ["H", "2i", 0.1959, 0.1761, 0.1351], ["H", "2i", 0.2616, 0.1576, 0.4455], ["H", "2i", 0.2724, 0.1511, 0.7134], ["H", "2i", 0.2594, 0.4204, 0.3279], ["H", "2i", 0.2795, 0.4928, 0.0674], ["H", "2i", 0.3292, 0.5893, 0.5044], ["H", "2i", 0.4241, 0.8297, 0.4202], ["H", "2i", 0.4406, 0.906, 0.1587], ["O", "2i", 0.092, 0.6084, 0.743], ["O", "2i", 0.1334, 0.3786, 0.6507], ["O", "2i", 0.1641, 0.3882, 0.8881], ["N", "2i", 0.262, 0.7463, 0.8453], ["N", "2i", 0.3192, 0.8108, 0.7192], ["N", "2i", 0.4573, 0.857, 0.742], ["N", "2i", 0.4924, 0.8273, 0.8802]], "relaxed_in": "r²SCAN+rVV10", "starting_structure": "a measured one from the Crystallography Open Database"}, "ground_state": {"method": "r²SCAN+rVV10", "program": "our DFT code", "energy_above_hull_meV_per_atom": 252, "magnetic_order": "none"}, "notes_on_the_results": {"notes": ["What a shell has below the lowest energy that is counted, as in the 2s bands of N, O and F, is left out, so its count can be short. That limit may run through a band here, so the marks and centres of N 2p may depend on it.", "The remaining notes are on the crystal's structure and ground state.", "Its volume ends 9% smaller than in the measured structure from which it began. The calculation leaves out thermal and zero-point expansion."]}, "run_times": {"this_property": ["Our DFT code, r²SCAN+rVV10 single point with density of states (66 atoms, 36 k-points, 336-point k-mesh for the density of states): 3.8 min on 16 vCPUs (Intel Xeon)."]}}